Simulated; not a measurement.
{"formula": "LaFeGe", "space_group": "P4/nmm", "property": "altermagnetism and spin splitting", "method": {"name": "r²SCAN", "program": "dft", "known_error": "Its classing of a given order agreed with a second analysis for all 137 antiferromagnets in our tests, so it is as sure as the calculated order and structure."}, "notes": ["In the calculated order, spins are opposed in half of the Fe–Fe pairs at 3.03 Å and in all at 4.29 Å. The real crystal's pattern can be another.", "The remaining notes are on the crystal's structure and ground state.", "r²SCAN puts the magnetic metals Cr, Fe and Co too low in energy beside many of their compounds, so one that has been made can seem unstable, most of all where that element is among its competing phases.", "r²SCAN can give a metal moments that are too large, or that the real one lacks, and can choose the wrong order."], "caution": "The crystal's structure or ground state is in some doubt; see the notes after the results.", "structure": {"origin_choice": 2, "cell": {"a": 4.291, "c": 7.02}, "sites": [["La", "2c", 0.25, 0.25, 0.3195], ["Fe", "2a", 0.75, 0.25, 0], ["Ge", "2c", 0.25, 0.25, 0.8115]], "relaxed_in": "r²SCAN", "starting_structure": "a calculated one from the Alexandria database"}, "values": {"is_altermagnet": false, "largest_spin_moment_within_a_sphere_μB": 2.72}, "ground_state": {"method": "r²SCAN", "program": "dft", "energy_above_hull_meV_per_atom": 147, "magnetic_order": "antiferromagnetic"}, "notes_on_the_results": {"notes": ["It isn't an altermagnet, since a translation takes one spin's atoms to the other's, which makes the two spins' bands the same at every k-point. None of the orders that were searched is one.", "The remaining notes are on the crystal's structure and ground state.", "In its magnetic order, a distortion strains the crystal by up to 0.7%, which is averaged out in the structure that is given."]}}